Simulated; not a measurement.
{"formula": "K2Be(C2O4)2", "space_group": "Pnma", "property": "orbital make-up of the electronic states", "method": {"name": "r²SCAN, with Löwdin's projections of the states", "program": "our DFT code", "known_error": "In our tests on 61 crystals, our DFT code and VASP agreed within 0.05 eV on a centre and 1 point on a share nine times in ten, but another choice of orbitals often changes a share by 10 to 60% of itself, and typically moves a centre by 0.1 eV, or by 0.3 for an early metal's d and 0.7 for a metal's p."}, "notes": ["Our DFT code projects the states on free atoms' orbitals, made orthogonal by Löwdin's method, and our own script averages over energy, so counts and shares are approximate.", "A shell's centre is the mean energy of the middle 80% of its filled states, over all its element's atoms, and its marks are the means around their 10% and 90% points. Its count includes its share of the bonds, so a formally empty shell has one too.", "Energies are from the valence-band top, and states are counted down to −12 eV, or −17 for K 3p. A shell may have gaps between its marks, so its centre is a mean and needn't be a level. Weight in a distant band can pull a mark far out, and the centre too.", "The shares of the highest filled and the lowest empty state are means over any states that are degenerate with them. Those within 0.3 eV can differ, since a flatter band nearby can outweigh that state.", "The rest of the states lies in shells that aren't named, such as most elements' outer s, or in no orbital, as between the atoms. Most metals' empty p shells aren't projected on, so their neighbours' counts and shares take in part of that weight.", "The remaining notes are on the crystal's structure and ground state.", "The gap in r²SCAN is typically 20 to 30% too narrow, by our tests."], "caution": "Some of these results are doubtful; see the notes after them.", "structure": {"cell": {"a": 13.329, "b": 8.903, "c": 6.63}, "sites": [["K", "8d", 0.1044, 0.0019, 0.1887], ["Be", "4c", 0.2443, 0.25, 0.9221], ["C", "4c", 0.0907, 0.25, 0.7373], ["C", "4c", 0.1801, 0.25, 0.5863], ["C", "8d", 0.1436, 0.6627, 0.6775], ["O", "4c", 0.0032, 0.25, 0.6817], ["O", "4c", 0.1224, 0.25, 0.9217], ["O", "4c", 0.1681, 0.25, 0.4034], ["O", "4c", 0.2649, 0.25, 0.6807], ["O", "8d", 0.092, 0.5878, 0.7918], ["O", "8d", 0.2037, 0.6106, 0.5407]], "relaxed_in": "r²SCAN", "starting_structure": "a measured one from the Crystallography Open Database"}, "values": {"filled_shells": {"K 3p": {"electrons_per_atom": 6.0, "centre_eV": -11.3, "lower_mark_eV": -11.4, "upper_mark_eV": -11.1}, "C 2p": {"electrons_per_atom": 1.9, "centre_eV": -6.33, "lower_mark_eV": -10.5, "upper_mark_eV": -2.8}, "O 2p": {"electrons_per_atom": 4.7, "centre_eV": -3.35, "lower_mark_eV": -7.2, "upper_mark_eV": -0.6}}, "shares_within_0.3_eV_of_the_valence_band_top_percent": {"O 2p": 84, "C 2p": 8, "the rest": 8}, "shares_within_0.3_eV_of_the_conduction_band_bottom_percent": {"C 2p": 48, "O 2p": 46, "the rest": 6}, "shares_of_the_highest_filled_state_percent": {"O 2p": 84, "C 2p": 9, "the rest": 7}, "shares_of_the_lowest_empty_state_percent": {"C 2p": 50, "O 2p": 42, "the rest": 8}}, "ground_state": {"method": "r²SCAN", "program": "our DFT code", "energy_above_hull_meV_per_atom": 51, "magnetic_order": "none"}, "notes_on_the_results": {"notes": ["What a shell has below the lowest energy that is counted, as in the 2s bands of N, O and F, is left out, so its count can be short. That limit may run through a band here, so the marks and centres of C 2p may depend on it.", "The highest energy at which K 3p holds most of the states is −11.20 eV, and the next band begins 0.55 eV above that."]}, "run_times": {"this_property": ["Our DFT code, r²SCAN single point with density of states (60 atoms, 36 k-points, 315-point k-mesh for the density of states): 2.0 min on 16 vCPUs (AMD EPYC)."]}}